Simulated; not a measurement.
{"formula": "CeCmCl5", "space_group": "P2_1/m", "property": "magnetic ordering temperature, exchange couplings and magnons", "method": {"name": "r²SCAN+U (U = 1 eV on Ce) fit to collinear orders' energies, with a classical Monte Carlo", "program": "The DFT code and UppASD 6.0.2", "known_error": "Our tests had too few crystals with such spins to give its error."}, "notes": ["These values belong to the calculated collinear order, which may well not be the real one, and another order would have others.", "The couplings are from the energies of collinear orders, with the relaxed crystal held. 27 runs were made, in cells of up to 28 atoms. The k-meshes have 24 to 60 points.", "The Curie–Weiss temperature is much rougher than an ordering temperature, and can have the wrong sign where couplings compete.", "With a U the couplings and magnons may still be too strong. Classical spins order too low, which can hide that in the temperature.", "The remaining notes are on the crystal's structure and ground state.", "Nearly all the compounds of Cm from which the hull is built are copies of like elements' compounds, so a missing competing phase is likelier than usual.", "In our tests on UO₂, CeO₂ and CeF₃, the gap in r²SCAN+U was about 1 to 3 eV too narrow (against the measured gaps in Chen and Kaltsoyannis, J. Phys. Chem. C 126, 11426, 2022; Lukens et al., Chemical Science, 2023; and Itoh et al., Journal of Luminescence, 2009).", "r²SCAN+U can choose the wrong magnetic order, or give one to a crystal that really has none."], "caution": "Some of these results are doubtful; see the notes after them.", "values": {"neel_temperature_K": null}, "structure": {"cell": {"a": 7.335, "b": 4.085, "c": 12.664, "beta": 91.47}, "sites": [["Ce", "2e", 0.0623, 0.25, 0.3349], ["Cm", "2e", 0.5741, 0.25, 0.8423], ["Cl", "2e", 0.1525, 0.25, 0.5675], ["Cl", "2e", 0.3182, 0.25, 0.0134], ["Cl", "2e", 0.6554, 0.25, 0.6281], ["Cl", "2e", 0.6668, 0.25, 0.2242], ["Cl", "2e", 0.9526, 0.25, 0.829]], "relaxed_in": "r²SCAN+U (U = 1 eV on Ce)", "starting_structure": "a guess, made by putting other elements into another crystal's structure, with its cell estimated from like compounds, by learned potentials and a fit to DFT's volumes"}, "ground_state": {"method": "r²SCAN+U", "program": "dft", "energy_above_hull_meV_per_atom": 10, "magnetic_order": "antiferromagnetic"}, "notes_on_the_results": {"notes": ["The fit is too poor for any of the figures below to be given as a value. Such a misfit comes from couplings of more than two spins, from orbitals that are filled differently in different orders, or from longer couplings than could be fitted.", "They are fitted to E = −Σ J e·e over pairs of unit vectors, so a positive J favours parallel spins. There are 7 couplings, out to 7.1 Å, which take in those of longer bonds. Of the couplings, 4 are too small to tell from none, and taken as none. The fit has no separate term for one bond within that reach, at 7.07 Å, so its coupling is either missing or taken in by others. The model lacks a coupling between spins two steps apart along a row of neighbours, at 8.2 Å, which no order in a merely doubled cell can show. The fit misses the energies by 2.4 meV per spin, where those energies span 29 meV per spin. The spins are Ce 2.0 and Cm 7.0 μB, by the orders' net moments. Spin–orbit coupling is left out, and the functional describes the f moments of Ce and Cm badly, so what follows may be far from the truth.", "The chief couplings in meV, each with the first atom's number of such neighbours: Ce–Cm +12.0 (2 at 4.08 Å); Ce–Ce +7.8 (2 at 4.08 Å); Cm–Cm −13.1 (2 at 4.08 Å).", "All of one atom's couplings add up to: Ce +39.7, Cm −2.10 meV.", "Cooled in UppASD, the model ends in a spiral or canted state, 3.8 meV per spin below this order. That gain is 28.9% of the cooled state's energy. In that state the Ce–Cm pairs at 4.08 Å that are parallel in this order have a mean cosine of +0.46, and the Cm–Cm pairs at 4.08 Å that are parallel in this order have a mean cosine of −0.58. The gain is under twice what the fit misses its own energies by, so it doesn't show which state is really lower.", "In a classical Monte Carlo (UppASD) it is disordered even at a twenty-fifth of the 103 K of mean field, so no ordering temperature or magnons are given. Its couplings of over a twentieth of the strongest join the spins only into chains. The Curie–Weiss temperature is −40 K for these classical spins.", "With the same couplings, quantum spins that all had one S would have mean-field and Curie–Weiss temperatures (S + 1)/S times as large as these classical ones. But the model's moments differ in size, and if the real spins do too, no such factor holds."]}, "run_times": {"this_property": ["r²SCAN+U single point, 27 runs (spin-polarised): from 41 s (14 atoms, 60 k-points) to 19 min (28 atoms, 24 k-points) on 16 vCPUs, summing to 1.8 h.", "r²SCAN+U single point, with its SCF unconverged (28 atoms, 24 k-points, spin-polarised): 14 min on 16 vCPUs (Intel Xeon).", "UppASD, classical Heisenberg Monte Carlo temperature scan with the model's ground state (4 spins and 8 couplings per cell, supercells of some thousands of spins): 12 s on 16 vCPUs (Intel Xeon).", "Together these used 32 vCPU-hours."]}}